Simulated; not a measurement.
{"material": "amorphous B₄₂Si₃₀N₁₉O₉ at 2.638 g/cm³", "nominal_atomic_percent": {"B": 42.0, "N": 19.0, "O": 9.0, "Si": 30.0}, "how_its_cells_were_made": "Learned potentials (NEPs) cooled 6 melts of about 100 atoms (starting temperature 3400 to 3900 K) at 7.7 to 33 K/ps, at the stated density. Of several coolings of each, the amorphous one of lowest energy was annealed by the learned potential PET-MAD. The amorphous ones were 6 from NEP89. VASP, in r²SCAN+rVV10 without spin, then relaxed each glass's atoms at 0 K. Springs hindered gas molecules from forming while it was hot. The density is an input. So fast a quench leaves far more dangling bonds than a real film has, and the composition may really crystallise or unmix.", "cells": 6, "density": {"method": "It's an input.", "g_per_cm3": 2.64}, "pressure": {"method": "The static pressure at that density, in r²SCAN+rVV10 by our DFT code.", "known_error": "It was within 1.5 GPa of VASP's in 19 films. It depends on the quench, and isn't a prediction of a deposited film's stress.", "gpa": 1.6}, "thermal_conductivity": {"method": "Calculated by the harmonic theory of Allen and Feldman, in r²SCAN+rVV10 without spin, by our plane-wave PAW DFT code. That relaxed each cell's atoms again at its volume, to 0.003 eV/Å, and found its force constants by perturbation theory, at 500 eV and the k-point (¼, ¼, ¼). They were interpolated to 4×4×4 wavevectors, with the long-ranged forces of the Born charges. Those forces are left out in cells 2, 3, 4, 5 and 6, and the levels there are smeared by 0.05 eV. A mode's diffusivity sums its couplings to the others by the heat flux, and we gave that sum's delta function a Gaussian's standard deviation of 1.7 to 1.8 meV, which is four spacings of the lower half of the modes. The modes have Bose–Einstein statistics, and the structure is frozen at every temperature. Anharmonicity, the long free paths of sound waves, any electrons' heat and a film's interfaces are left out.", "known_error": "It failed its check, and can read far too low. For 17 films of silicon nitride, silicon and carbon at room temperature, it gave a median 0.7 of the measured value, and 0.4 to 1.0 for eight in ten. It told them apart no better than one constant does. Hydrogenated silicon came out at a third of the measured value, and a bulk diamond-like carbon at under a tenth. Three carbon films read 0.8 to 1.5 at room temperature, and 0.4 to 0.9 at 100 K.", "numerical_tests": "In tests on ten networks' cells, more k-points moved the value at 300 K by 1% or less, and the Born charges' forces by up to 3%. Twice the atoms raised silicon's by 11%. VASP's force constants, with our own sum, agreed within about 1% in one cell.", "cautions": ["Some of these results are doubtful; see the notes after them."], "at_300_k_w_per_m_k": 1.02, "its_standard_error_over_the_cells": 0.01, "by_cell_at_300_k_w_per_m_k": {"1": 1.05, "2": 1.05, "3": 1.02, "4": 1.02, "5": 0.996, "6": 0.981}, "thermal_diffusivity_at_300_k_mm2_per_s": 0.458, "by_temperature_w_per_m_k": {"100 K": 0.443, "150 K": 0.669, "200 K": 0.829, "250 K": 0.941, "300 K": 1.02, "400 K": 1.12, "500 K": 1.17, "600 K": 1.21}, "notes_on_the_results": {"cautions": ["In every cell, halving or doubling the Gaussian changes the value at 100 K by 12 to 18%.", "Cell 3: Its response to a field was very uneven, or off by over 10% by the program's estimate, so it was run again without the field.", "Cell 5: Its response to a field was very uneven, or off by over 10% by the program's estimate, so it was run again without the field."]}}, "minimum_thermal_conductivity": {"method": "Cahill and Pohl's formula, for comparison, with the speeds of sound from Voigt's averages of VASP's r²SCAN+rVV10 elastic constants. For those a learned potential proposed how the ions follow a strain.", "known_error": "For 17 films, the value at 300 K was a median 0.75 of the measured one, and 0.55 to 1.5 for eight in ten. It told them apart no better than one constant does.", "longitudinal_and_transverse_speeds_km_per_s": [9.47, 5.48], "at_300_k_w_per_m_k": 1.6, "at_high_temperature_w_per_m_k": 2.3}, "thermodynamics": {"method": "Our harmonic sums over the same r²SCAN+rVV10 modes of our DFT code, at constant volume.", "known_error": "They weren't checked against measurements. They leave out anharmonicity, expansion, the glass transition and the configurational entropy.", "heat_capacity_j_per_g_k": {"100 K": 0.226, "150 K": 0.411, "200 K": 0.58, "250 K": 0.724, "300 K": 0.844, "400 K": 1.02, "500 K": 1.14, "600 K": 1.22}, "vibrational_entropy_at_300_k_j_per_k_and_mole_of_atoms": 11.3, "zero_point_energy_mev_per_atom": 107.0}, "vibrations": {"method": "Our sums over the same harmonic r²SCAN+rVV10 modes and Allen–Feldman diffusivities of our DFT code, with the cells pooled. A participation ratio is 1 where all atoms share a mode's energy equally.", "known_error": "They weren't checked against measurements. In four cells of various glasses, VASP's wavenumbers agreed within about 5 cm⁻¹ (root mean square). So small a cell describes the lowest band poorly, and overstates a localised mode's participation ratio.", "columns": ["per cent of the modes", "their mean diffusivity in mm²/s", "per cent of the conductivity at 300 K", "their mean participation ratio at Γ", "per cent of the infrared intensity at Γ, by the Born charges of cell 1"], "by_wavenumber_per_cm": {"0 to 100": [1.3, 1.979, 9.9, 0.19, 0.5], "100 to 200": [9.2, 0.772, 25.7, 0.35, 1.1], "200 to 300": [12.7, 0.582, 24.9, 0.38, 1.9], "300 to 400": [12.4, 0.475, 17.7, 0.42, 3.8], "400 to 500": [11.9, 0.345, 10.7, 0.4, 5.9], "500 to 600": [10.3, 0.238, 5.4, 0.35, 5.0], "600 to 700": [10.0, 0.165, 3.0, 0.27, 7.7], "700 to 800": [7.7, 0.128, 1.4, 0.21, 9.6], "800 to 900": [6.9, 0.091, 0.7, 0.16, 10.9], "900 to 1000": [5.7, 0.062, 0.3, 0.13, 11.4], "1000 to 1100": [3.6, 0.043, 0.1, 0.1, 6.9], "1100 to 1200": [2.8, 0.035, 0.0, 0.08, 14.5], "1200 to 1300": [2.9, 0.038, 0.0, 0.08, 13.7], "1300 to 1400": [2.0, 0.035, 0.0, 0.06, 5.0], "1400 to 1500": [0.4, 0.015, 0.0, 0.04, 2.3], "1500 to 1600": [0.1, 0.0, 0.0, 0.02, 0.0]}}, "run_times": ["r²SCAN+rVV10 relaxation, perturbation theory with a field and Allen–Feldman sums in our DFT code, 3 runs (98 atoms): 485 to 578 s each on 16 vCPUs (AMD EPYC).", "r²SCAN+rVV10 relaxation, perturbation theory and Allen–Feldman sums in our DFT code, 5 runs (98 to 102 atoms): 417 to 567 s each on 16 vCPUs (AMD EPYC)."]}